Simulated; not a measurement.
{"material": "amorphous Ba₂Ga₂O₅ on GaN", "family": "amorphous insulators on GaN and silicon carbide", "design": {"channel": "GaN", "host": "Ga", "guest": "Ba", "share": 0.5, "nitrogen": 0}, "what": "one periodic stack of amorphous Ba₂Ga₂O₅ and GaN(0001), with two interfaces", "formula": "Ba24Ga144H18N120O69", "method": "Quenched from the melt with the learned potential PET-MAD, and partly relaxed in r²SCAN with the channel's inner planes held. The barriers use this stack's line-up, HSE06 edges for the channel, and dielectric-dependent PBE0 edges for the vibrating glass. The channel is two mirrored halves, whose backs are capped with hydrogen and face each other across a gap.", "check_against_measurements": {"summary": "Barriers for holes were compared with 18 photoemission values from three groups, mostly of simple oxides on GaN. A change of insulator within one group's values was 0.63 eV off, against 1.03 eV for predicting no change, but among the metal oxides alone it was hardly better than predicting no change. Barriers for electrons failed the same check (1.6 eV off, no better than no change), and oxynitrides, the interface's own dipole and the other properties are unchecked.", "properties": {"barrier for holes": {"bar": "missed, with an error in a change of 0.63 eV, where 0.5 was allowed and predicting no change gives 1.03", "least_change_taken_as_resolved": "0.65 eV"}}, "failed": {"barrier for electrons": "an error in a change of 1.63 eV, against a bar of 0.50 and 1.60 for predicting no change"}}, "known_limit": "Against 12 measured cases on GaN and SiC, ten of this method's conduction edges were within about 0.8 eV, as often high as low. MgO's was about 3 eV too low, and that of an oxide of Al and Ti 1.5 eV too high. So a change in the barrier for electrons between insulators was no better than predicting none.", "caveats": ["By our own rule, a cell is partly crystallised if its cations' strongest Bragg peak is over half a perfect crystal's. Glassy ones have 0.15 to 0.4 of it, and some lie between.", "The hybrid's gaps of these glasses can miss those of real films by about 2 eV either way. Silica's is 9.9 eV against a measured 8.9 (Afanas'ev and Stesmans, 2000), and MgO's barriers on GaN are 2.3 eV for holes and 0.1 for electrons, against a measured 1.2 and 2.8 (Supardan and colleagues, 2019)."], "against_photoemission": "This very pair wasn't compared. In the check's Ga₂O₃ on GaN, the insulator's conduction edge over the channel's valence edge is 0.38 eV below one group's measured value, and the barrier for holes is within 0.1 eV of one group's measured value. This design may miss by another amount.", "quench_ps": 13.8, "partly_crystallised": false, "strongest_bragg_peak_of_the_cations": 0.238, "barriers_ev": {"electrons": 1.652, "holes": 0.312}, "r2scan_gap_at_one_k_point_ev": 1.813, "largest_force_left_ev_angstrom": 0.328, "structure_from_learned_potential": {"lattice_angstrom": [[9.567, 5.524, 0.0], [-9.567, 5.524, 0.0], [0.0, 0.0, 50.163]], "sites_fractional": [["Ga", 0.0008, 0.4966, 0.5594], ["Ga", 0.1664, 0.8298, 0.5606], ["Ga", 0.0014, 0.996, 0.5489], ["Ga", 0.1652, 0.3194, 0.5605], ["Ga", 0.3333, 0.6627, 0.5601], ["Ga", 0.3338, 0.1643, 0.5484], ["Ga", 0.4949, 0.4944, 0.5636], ["Ga", 0.6672, 0.8276, 0.5585], ["Ga", 0.5032, 0.9963, 0.5609], ["Ga", 0.671, 0.3302, 0.562], ["Ga", 0.8287, 0.6616, 0.5591], ["Ga", 0.8357, 0.1666, 0.5606], ["N", 0.167, 0.6649, 0.547], ["N", 0.3338, 0.9953, 0.5469], ["N", 0.167, 0.1614, 0.5422], ["N", 0.33, 0.4924, 0.5477], ["N", 0.5006, 0.8302, 0.5462], ["N", 0.5037, 0.3317, 0.5473], ["N", 0.6611, 0.6578, 0.5469], ["N", 0.8348, 0.9993, 0.5461], ["N", 0.6674, 0.1634, 0.5472], ["N", 0.8326, 0.4962, 0.5467], ["N", 0.9995, 0.8277, 0.5454], ["N", 0.0035, 0.3311, 0.547], ["Ga", 0.1669, 0.6654, 0.5081], ["Ga", 0.3336, 0.9956, 0.5068], ["Ga", 0.1666, 0.1687, 0.504], ["Ga", 0.3336, 0.4994, 0.5088], ["Ga", 0.4994, 0.8324, 0.5078], ["Ga", 0.5053, 0.3383, 0.5073], ["Ga", 0.6654, 0.665, 0.508], ["Ga", 0.8301, 0.0004, 0.5065], ["Ga", 0.6666, 0.1666, 0.5084], ["Ga", 0.8334, 0.4989, 0.508], ["Ga", 1.0, 0.8293, 0.5063], ["Ga", 0.0006, 0.3334, 0.5081], ["N", 0.0, 0.5, 0.4948], ["N", 0.1667, 0.8333, 0.4948], ["N", 0.0, 0.0, 0.4948], ["N", 0.1667, 0.3333, 0.4948], ["N", 0.3333, 0.6667, 0.4948], ["N", 0.3333, 0.1667, 0.4948], ["N", 0.5, 0.5, 0.4948], ["N", 0.6667, 0.8333, 0.4948], ["N", 0.5, 0.0, 0.4948], ["N", 0.6667, 0.3333, 0.4948], ["N", 0.8333, 0.6667, 0.4948], ["N", 0.8333, 0.1667, 0.4948], ["Ga", 0.0, 0.5, 0.4558], ["Ga", 0.1667, 0.8333, 0.4558], ["Ga", 0.0, 0.0, 0.4558], ["Ga", 0.1667, 0.3333, 0.4558], ["Ga", 0.3333, 0.6667, 0.4558], ["Ga", 0.3333, 0.1667, 0.4558], ["Ga", 0.5, 0.5, 0.4558], ["Ga", 0.6667, 0.8333, 0.4558], ["Ga", 0.5, 0.0, 0.4558], ["Ga", 0.6667, 0.3333, 0.4558], ["Ga", 0.8333, 0.6667, 0.4558], ["Ga", 0.8333, 0.1667, 0.4558], ["N", 0.1667, 0.6667, 0.443], ["N", 0.3333, 1.0, 0.443], ["N", 0.1667, 0.1667, 0.443], ["N", 0.3333, 0.5, 0.443], ["N", 0.5, 0.8333, 0.443], ["N", 0.5, 0.3333, 0.443], ["N", 0.6667, 0.6667, 0.443], ["N", 0.8333, 1.0, 0.443], ["N", 0.6667, 0.1667, 0.443], ["N", 0.8333, 0.5, 0.443], ["N", 0.0, 0.8333, 0.443], ["N", 1.0, 0.3333, 0.443], ["Ga", 0.1667, 0.6667, 0.404], ["Ga", 0.3333, 1.0, 0.404], ["Ga", 0.1667, 0.1667, 0.404], ["Ga", 0.3333, 0.5, 0.404], ["Ga", 0.5, 0.8333, 0.404], ["Ga", 0.5, 0.3333, 0.404], ["Ga", 0.6667, 0.6667, 0.404], ["Ga", 0.8333, 1.0, 0.404], ["Ga", 0.6667, 0.1667, 0.404], ["Ga", 0.8333, 0.5, 0.404], ["Ga", 0.0, 0.8333, 0.404], ["Ga", 1.0, 0.3333, 0.404], ["N", 0.0, 0.5, 0.3912], ["N", 0.1667, 0.8333, 0.3912], ["N", 0.0, 0.0, 0.3912], ["N", 0.1667, 0.3333, 0.3912], ["N", 0.3333, 0.6667, 0.3912], ["N", 0.3333, 0.1667, 0.3912], ["N", 0.5, 0.5, 0.3912], ["N", 0.6667, 0.8333, 0.3912], ["N", 0.5, 0.0, 0.3912], ["N", 0.6667, 0.3333, 0.3912], ["N", 0.8333, 0.6667, 0.3912], ["N", 0.8333, 0.1667, 0.3912], ["Ga", 0.0, 0.5, 0.3522], ["Ga", 0.1667, 0.8333, 0.3522], ["Ga", 0.0, 0.0, 0.3522], ["Ga", 0.1667, 0.3333, 0.3522], ["Ga", 0.3333, 0.6667, 0.3522], ["Ga", 0.3333, 0.1667, 0.3522], ["Ga", 0.5, 0.5, 0.3522], ["Ga", 0.6667, 0.8333, 0.3522], ["Ga", 0.5, 0.0, 0.3522], ["Ga", 0.6667, 0.3333, 0.3522], ["Ga", 0.8333, 0.6667, 0.3522], ["Ga", 0.8333, 0.1667, 0.3522], ["N", 0.1667, 0.6667, 0.3395], ["N", 0.3333, 1.0, 0.3395], ["N", 0.1667, 0.1667, 0.3395], ["N", 0.3333, 0.5, 0.3395], ["N", 0.5, 0.8333, 0.3395], ["N", 0.5, 0.3333, 0.3395], ["N", 0.6667, 0.6667, 0.3395], ["N", 0.8333, 1.0, 0.3395], ["N", 0.6667, 0.1667, 0.3395], ["N", 0.8333, 0.5, 0.3395], ["N", 0.0, 0.8333, 0.3395], ["N", 1.0, 0.3333, 0.3395], ["H", 0.3333, 1.0, 0.3191], ["H", 0.1667, 0.1667, 0.3191], ["H", 0.3333, 0.5, 0.3191], ["H", 0.5, 0.8333, 0.3191], ["H", 0.6667, 0.6667, 0.3191], ["H", 0.6667, 0.1667, 0.3191], ["H", 0.8333, 0.5, 0.3191], ["H", 0.0, 0.8333, 0.3191], ["H", 1.0, 0.3333, 0.3191], ["Ga", 0.0047, 0.5023, 0.9973], ["Ga", 0.1667, 0.8352, 0.9988], ["Ga", 0.9952, 0.0021, 0.9982], ["Ga", 0.1656, 0.3323, 0.0082], ["Ga", 0.3339, 0.6635, 0.9965], ["Ga", 0.3359, 0.1697, 0.9994], ["Ga", 0.4991, 0.4965, 0.001], ["Ga", 0.6659, 0.8308, 0.0003], ["Ga", 0.4979, 0.9968, 0.9982], ["Ga", 0.6663, 0.3343, 0.9992], ["Ga", 0.8352, 0.6667, 0.0088], ["Ga", 0.8299, 0.1644, 0.9989], ["N", 0.1673, 0.6678, 0.0112], ["N", 0.3338, 0.0006, 0.012], ["N", 0.1653, 0.1641, 0.0133], ["N", 0.333, 0.4998, 0.0137], ["N", 0.4972, 0.8294, 0.0121], ["N", 0.5012, 0.3314, 0.0134], ["N", 0.6667, 0.6656, 0.0139], ["N", 0.8326, 0.0016, 0.0127], ["N", 0.6648, 0.1659, 0.0121], ["N", 0.8371, 0.4996, 0.013], ["N", 0.0007, 0.8378, 0.0128], ["N", 0.9967, 0.3319, 0.0124], ["Ga", 0.1673, 0.6669, 0.0505], ["Ga", 0.3344, 0.0001, 0.051], ["Ga", 0.167, 0.1643, 0.0524], ["Ga", 0.3352, 0.5028, 0.0526], ["Ga", 0.499, 0.833, 0.0509], ["Ga", 0.5002, 0.3325, 0.0518], ["Ga", 0.6649, 0.667, 0.053], ["Ga", 0.8335, 0.0006, 0.0514], ["Ga", 0.6656, 0.1656, 0.0511], ["Ga", 0.8337, 0.4972, 0.0524], ["Ga", 0.0031, 0.8365, 0.0524], ["Ga", 0.997, 0.3329, 0.0522], ["N", 0.0, 0.5, 0.0645], ["N", 0.1667, 0.8333, 0.0645], ["N", 0.0, 0.0, 0.0645], ["N", 0.1667, 0.3333, 0.0645], ["N", 0.3333, 0.6667, 0.0645], ["N", 0.3333, 0.1667, 0.0645], ["N", 0.5, 0.5, 0.0645], ["N", 0.6667, 0.8333, 0.0645], ["N", 0.5, 0.0, 0.0645], ["N", 0.6667, 0.3333, 0.0645], ["N", 0.8333, 0.6667, 0.0645], ["N", 0.8333, 0.1667, 0.0645], ["Ga", 0.0, 0.5, 0.1035], ["Ga", 0.1667, 0.8333, 0.1035], ["Ga", 0.0, 0.0, 0.1035], ["Ga", 0.1667, 0.3333, 0.1035], ["Ga", 0.3333, 0.6667, 0.1035], ["Ga", 0.3333, 0.1667, 0.1035], ["Ga", 0.5, 0.5, 0.1035], ["Ga", 0.6667, 0.8333, 0.1035], ["Ga", 0.5, 0.0, 0.1035], ["Ga", 0.6667, 0.3333, 0.1035], ["Ga", 0.8333, 0.6667, 0.1035], ["Ga", 0.8333, 0.1667, 0.1035], ["N", 0.1667, 0.6667, 0.1163], ["N", 0.3333, 1.0, 0.1163], ["N", 0.1667, 0.1667, 0.1163], ["N", 0.3333, 0.5, 0.1163], ["N", 0.5, 0.8333, 0.1163], ["N", 0.5, 0.3333, 0.1163], ["N", 0.6667, 0.6667, 0.1163], ["N", 0.8333, 1.0, 0.1163], ["N", 0.6667, 0.1667, 0.1163], ["N", 0.8333, 0.5, 0.1163], ["N", 0.0, 0.8333, 0.1163], ["N", 1.0, 0.3333, 0.1163], ["Ga", 0.1667, 0.6667, 0.1553], ["Ga", 0.3333, 1.0, 0.1553], ["Ga", 0.1667, 0.1667, 0.1553], ["Ga", 0.3333, 0.5, 0.1553], ["Ga", 0.5, 0.8333, 0.1553], ["Ga", 0.5, 0.3333, 0.1553], ["Ga", 0.6667, 0.6667, 0.1553], ["Ga", 0.8333, 1.0, 0.1553], ["Ga", 0.6667, 0.1667, 0.1553], ["Ga", 0.8333, 0.5, 0.1553], ["Ga", 0.0, 0.8333, 0.1553], ["Ga", 1.0, 0.3333, 0.1553], ["N", 0.0, 0.5, 0.1681], ["N", 0.1667, 0.8333, 0.1681], ["N", 0.0, 0.0, 0.1681], ["N", 0.1667, 0.3333, 0.1681], ["N", 0.3333, 0.6667, 0.1681], ["N", 0.3333, 0.1667, 0.1681], ["N", 0.5, 0.5, 0.1681], ["N", 0.6667, 0.8333, 0.1681], ["N", 0.5, 0.0, 0.1681], ["N", 0.6667, 0.3333, 0.1681], ["N", 0.8333, 0.6667, 0.1681], ["N", 0.8333, 0.1667, 0.1681], ["Ga", 0.0, 0.5, 0.2071], ["Ga", 0.1667, 0.8333, 0.2071], ["Ga", 0.0, 0.0, 0.2071], ["Ga", 0.1667, 0.3333, 0.2071], ["Ga", 0.3333, 0.6667, 0.2071], ["Ga", 0.3333, 0.1667, 0.2071], ["Ga", 0.5, 0.5, 0.2071], ["Ga", 0.6667, 0.8333, 0.2071], ["Ga", 0.5, 0.0, 0.2071], ["Ga", 0.6667, 0.3333, 0.2071], ["Ga", 0.8333, 0.6667, 0.2071], ["Ga", 0.8333, 0.1667, 0.2071], ["N", 0.1667, 0.6667, 0.2199], ["N", 0.3333, 1.0, 0.2199], ["N", 0.1667, 0.1667, 0.2199], ["N", 0.3333, 0.5, 0.2199], ["N", 0.5, 0.8333, 0.2199], ["N", 0.5, 0.3333, 0.2199], ["N", 0.6667, 0.6667, 0.2199], ["N", 0.8333, 1.0, 0.2199], ["N", 0.6667, 0.1667, 0.2199], ["N", 0.8333, 0.5, 0.2199], ["N", 0.0, 0.8333, 0.2199], ["N", 1.0, 0.3333, 0.2199], ["H", 0.3333, 1.0, 0.2402], ["H", 0.1667, 0.1667, 0.2402], ["H", 0.3333, 0.5, 0.2402], ["H", 0.5, 0.8333, 0.2402], ["H", 0.6667, 0.6667, 0.2402], ["H", 0.6667, 0.1667, 0.2402], ["H", 0.8333, 0.5, 0.2402], ["H", 0.0, 0.8333, 0.2402], ["H", 1.0, 0.3333, 0.2402], ["O", 0.1457, 0.8286, 0.5965], ["Ga", 0.1018, 0.0458, 0.7277], ["O", 0.1052, 0.9651, 0.6956], ["O", 0.3512, 0.6755, 0.5964], ["O", 0.448, 0.0879, 0.828], ["O", 0.0881, 0.3157, 0.8885], ["Ga", 0.9885, 0.6654, 0.6095], ["Ba", 0.4793, 0.5307, 0.8671], ["O", 0.116, 0.2199, 0.7246], ["Ba", 0.9419, 0.0013, 0.6159], ["O", 0.8604, 0.2724, 0.7103], ["O", 0.1539, 0.8527, 0.9627], ["Ba", 0.281, 0.7799, 0.9299], ["O", 0.7032, 0.0349, 0.6819], ["O", 0.9966, 0.4774, 0.9614], ["O", 0.6281, 0.2529, 0.7741], ["O", 0.6776, 0.0285, 0.8608], ["Ba", 0.2981, 0.4093, 0.9377], ["O", 0.1679, 0.7416, 0.8514], ["Ga", 0.2392, 0.3888, 0.7402], ["Ga", 0.3153, 0.7066, 0.8512], ["O", 0.4297, 0.4789, 0.6658], ["Ga", 0.6597, 0.9755, 0.9504], ["Ba", 0.9498, 0.071, 0.9095], ["O", 0.6753, 0.4873, 0.6842], ["Ba", 0.2619, 0.444, 0.6264], ["Ga", 0.8346, 0.3374, 0.9474], ["O", 0.4715, 0.0417, 0.7245], ["Ga", 0.8281, 0.0502, 0.838], ["O", 0.816, 0.9151, 0.812], ["O", 0.9831, 0.2311, 0.833], ["Ba", 0.926, 0.4108, 0.8702], ["O", 0.5084, 0.7929, 0.6426], ["O", 0.5049, 0.9856, 0.9612], ["O", 0.8703, 0.4958, 0.7389], ["O", 0.1351, 0.4837, 0.7398], ["O", 0.6783, 0.3226, 0.5987], ["O", 0.2523, 0.6237, 0.6809], ["O", 0.8537, 0.1796, 0.5966], ["O", 0.3613, 0.0556, 0.6538], ["Ga", 0.0984, 0.7702, 0.8195], ["Ga", 0.4003, 0.5977, 0.6876], ["Ba", 0.9687, 0.1713, 0.6799], ["O", 0.6905, 0.3562, 0.9633], ["Ga", 0.9237, 0.868, 0.833], ["O", 0.8119, 0.1597, 0.9611], ["Ga", 0.7668, 0.2563, 0.7949], ["O", 0.797, 0.3349, 0.9125], ["Ba", 0.388, 0.9623, 0.7813], ["O", 0.5408, 0.3538, 0.7328], ["O", 0.9906, 0.6724, 0.645], ["O", 0.5744, 0.7477, 0.6967], ["O", 0.16, 0.7318, 0.7896], ["O", 0.6791, 0.8406, 0.5946], ["Ba", 0.9572, 0.5125, 0.6828], ["Ba", 0.2746, 0.8083, 0.6423], ["O", 0.9219, 0.9455, 0.7407], ["O", 0.4877, 0.9763, 0.5971], ["Ga", 0.1649, 0.0156, 0.9495], ["Ba", 0.6925, 0.0145, 0.7343], ["O", 0.3723, 0.2213, 0.6961], ["Ba", 0.8256, 0.7504, 0.7045], ["O", 0.5122, 0.4545, 0.9105], ["Ga", 0.6967, 0.4206, 0.7544], ["O", 0.2506, 0.0775, 0.7506], ["O", 0.8381, 0.4161, 0.8158], ["O", 0.3195, 0.6317, 0.9613], ["O", 0.0097, 0.0198, 0.9621], ["Ba", 0.5788, 0.7131, 0.7899], ["O", 0.3924, 0.4898, 0.718], ["Ga", 0.7604, 0.5325, 0.8122], ["O", 0.4221, 0.7396, 0.882], ["Ga", 0.6492, 0.8672, 0.6676], ["O", 0.5037, 0.4963, 0.9659], ["O", 0.1635, 0.2431, 0.5924], ["O", 0.2826, 0.2751, 0.8468], ["Ga", 0.4098, 0.1637, 0.7293], ["O", 0.6035, 0.5019, 0.8294], ["O", 0.8674, 0.3242, 0.6478], ["Ba", 0.7033, 0.6151, 0.9398], ["O", 0.9044, 0.691, 0.829], ["O", 0.48, 0.8145, 0.7592], ["O", 0.909, 0.964, 0.8614], ["O", 0.4501, 0.816, 0.8257], ["O", 0.845, 0.6822, 0.595], ["Ga", 0.5546, 0.9287, 0.8893], ["O", 0.6752, 0.9438, 0.9154], ["Ba", 0.2855, 0.7508, 0.7285], ["Ga", 0.2391, 0.094, 0.6722], ["Ga", 0.5519, 0.0078, 0.8337], ["O", 0.4418, 0.0004, 0.8952], ["O", 0.1668, 0.16, 0.647], ["Ga", 0.8364, 0.3214, 0.6126], ["O", 0.3211, 0.174, 0.9632], ["Ba", 0.4223, 0.2935, 0.8036], ["O", 0.1062, 0.9452, 0.8196], ["O", 0.685, 0.837, 0.9644], ["Ga", 0.1481, 0.3167, 0.8545], ["O", 0.9016, 0.2653, 0.7709], ["O", 0.9862, 0.4994, 0.5967], ["Ba", 0.382, 0.1864, 0.6122], ["O", 0.2339, 0.5144, 0.8439], ["O", 0.7064, 0.0848, 0.8104], ["O", 0.2682, 0.3745, 0.7757], ["O", 0.1765, 0.0394, 0.9139], ["O", 0.479, 0.4617, 0.5991], ["Ba", 0.5114, 0.2187, 0.9248], ["Ga", 0.4949, 0.4176, 0.6977], ["Ba", 0.2584, 0.0352, 0.8659], ["O", 0.8093, 0.8655, 0.6576], ["Ba", 0.615, 0.1988, 0.6789], ["O", 0.7028, 0.5506, 0.7781], ["Ga", 0.9408, 0.3738, 0.74], ["Ba", 0.6707, 0.5992, 0.6358], ["Ga", 0.5206, 0.8329, 0.6072], ["Ba", 0.1228, 0.488, 0.7962], ["Ba", 0.0336, 0.1094, 0.7835]]}, "structure_after_r2scan": {"lattice_angstrom": [[9.567, 5.524, 0.0], [-9.567, 5.524, 0.0], [0.0, 0.0, 50.163]], "sites_fractional": [["Ga", 0.9992, 0.4994, 0.5601], ["Ga", 0.1653, 0.832, 0.5606], ["Ga", 0.0078, 0.0085, 0.553], ["Ga", 0.1605, 0.3167, 0.5599], ["Ga", 0.3347, 0.6671, 0.5621], ["Ga", 0.3351, 0.1676, 0.5487], ["Ga", 0.4925, 0.493, 0.5636], ["Ga", 0.666, 0.8303, 0.5597], ["Ga", 0.5025, 0.0005, 0.5594], ["Ga", 0.6708, 0.3341, 0.5615], ["Ga", 0.8287, 0.6678, 0.5588], ["Ga", 0.8342, 0.1684, 0.5615], ["N", 0.1674, 0.6665, 0.5476], ["N", 0.3319, 0.997, 0.5463], ["N", 0.1709, 0.1664, 0.5412], ["N", 0.327, 0.4942, 0.5486], ["N", 0.5, 0.8321, 0.5465], ["N", 0.5047, 0.3343, 0.5467], ["N", 0.6587, 0.6606, 0.5472], ["N", 0.8358, 0.0019, 0.5471], ["N", 0.6686, 0.1675, 0.5468], ["N", 0.8331, 0.5014, 0.5467], ["N", 0.0007, 0.8364, 0.5461], ["N", 0.0007, 0.3334, 0.5472], ["Ga", 0.1672, 0.6655, 0.5086], ["Ga", 0.3332, 0.9962, 0.5068], ["Ga", 0.1661, 0.168, 0.5038], ["Ga", 0.3329, 0.4999, 0.5093], ["Ga", 0.4993, 0.8322, 0.5081], ["Ga", 0.5052, 0.3383, 0.5073], ["Ga", 0.6648, 0.6656, 0.5084], ["Ga", 0.8312, 0.0005, 0.5076], ["Ga", 0.6672, 0.1673, 0.5083], ["Ga", 0.8336, 0.4997, 0.5081], ["Ga", 0.0001, 0.8318, 0.5072], ["Ga", 0.0002, 0.3338, 0.5084], ["N", 0.0, 0.5, 0.4948], ["N", 0.1667, 0.8333, 0.4948], ["N", 0.0, 0.0, 0.4948], ["N", 0.1667, 0.3333, 0.4948], ["N", 0.3333, 0.6667, 0.4948], ["N", 0.3333, 0.1667, 0.4948], ["N", 0.5, 0.5, 0.4948], ["N", 0.6667, 0.8333, 0.4948], ["N", 0.5, 0.0, 0.4948], ["N", 0.6667, 0.3333, 0.4948], ["N", 0.8333, 0.6667, 0.4948], ["N", 0.8333, 0.1667, 0.4948], ["Ga", 0.0, 0.5, 0.4558], ["Ga", 0.1667, 0.8333, 0.4558], ["Ga", 0.0, 0.0, 0.4558], ["Ga", 0.1667, 0.3333, 0.4558], ["Ga", 0.3333, 0.6667, 0.4558], ["Ga", 0.3333, 0.1667, 0.4558], ["Ga", 0.5, 0.5, 0.4558], ["Ga", 0.6667, 0.8333, 0.4558], ["Ga", 0.5, 0.0, 0.4558], ["Ga", 0.6667, 0.3333, 0.4558], ["Ga", 0.8333, 0.6667, 0.4558], ["Ga", 0.8333, 0.1667, 0.4558], ["N", 0.1667, 0.6667, 0.443], ["N", 0.3333, 1.0, 0.443], ["N", 0.1667, 0.1667, 0.443], ["N", 0.3333, 0.5, 0.443], ["N", 0.5, 0.8333, 0.443], ["N", 0.5, 0.3333, 0.443], ["N", 0.6667, 0.6667, 0.443], ["N", 0.8333, 1.0, 0.443], ["N", 0.6667, 0.1667, 0.443], ["N", 0.8333, 0.5, 0.443], ["N", 0.0, 0.8333, 0.443], ["N", 1.0, 0.3333, 0.443], ["Ga", 0.1667, 0.6667, 0.404], ["Ga", 0.3333, 1.0, 0.404], ["Ga", 0.1667, 0.1667, 0.404], ["Ga", 0.3333, 0.5, 0.404], ["Ga", 0.5, 0.8333, 0.404], ["Ga", 0.5, 0.3333, 0.404], ["Ga", 0.6667, 0.6667, 0.404], ["Ga", 0.8333, 1.0, 0.404], ["Ga", 0.6667, 0.1667, 0.404], ["Ga", 0.8333, 0.5, 0.404], ["Ga", 0.0, 0.8333, 0.404], ["Ga", 1.0, 0.3333, 0.404], ["N", 0.0, 0.5, 0.3912], ["N", 0.1667, 0.8333, 0.3912], ["N", 0.0, 0.0, 0.3912], ["N", 0.1667, 0.3333, 0.3912], ["N", 0.3333, 0.6667, 0.3912], ["N", 0.3333, 0.1667, 0.3912], ["N", 0.5, 0.5, 0.3912], ["N", 0.6667, 0.8333, 0.3912], ["N", 0.5, 0.0, 0.3912], ["N", 0.6667, 0.3333, 0.3912], ["N", 0.8333, 0.6667, 0.3912], ["N", 0.8333, 0.1667, 0.3912], ["Ga", 0.0, 0.5, 0.3522], ["Ga", 0.1667, 0.8333, 0.3522], ["Ga", 0.0, 0.0, 0.3522], ["Ga", 0.1667, 0.3333, 0.3522], ["Ga", 0.3333, 0.6667, 0.3522], ["Ga", 0.3333, 0.1667, 0.3522], ["Ga", 0.5, 0.5, 0.3522], ["Ga", 0.6667, 0.8333, 0.3522], ["Ga", 0.5, 0.0, 0.3522], ["Ga", 0.6667, 0.3333, 0.3522], ["Ga", 0.8333, 0.6667, 0.3522], ["Ga", 0.8333, 0.1667, 0.3522], ["N", 0.1667, 0.6667, 0.3395], ["N", 0.3333, 1.0, 0.3395], ["N", 0.1667, 0.1667, 0.3395], ["N", 0.3333, 0.5, 0.3395], ["N", 0.5, 0.8333, 0.3395], ["N", 0.5, 0.3333, 0.3395], ["N", 0.6667, 0.6667, 0.3395], ["N", 0.8333, 1.0, 0.3395], ["N", 0.6667, 0.1667, 0.3395], ["N", 0.8333, 0.5, 0.3395], ["N", 0.0, 0.8333, 0.3395], ["N", 1.0, 0.3333, 0.3395], ["H", 0.3333, 1.0, 0.3191], ["H", 0.1667, 0.1667, 0.3191], ["H", 0.3333, 0.5, 0.3191], ["H", 0.5, 0.8333, 0.3191], ["H", 0.6667, 0.6667, 0.3191], ["H", 0.6667, 0.1667, 0.3191], ["H", 0.8333, 0.5, 0.3191], ["H", 0.0, 0.8333, 0.3191], ["H", 1.0, 0.3333, 0.3191], ["Ga", 0.006, 0.5042, 0.9976], ["Ga", 0.1675, 0.8382, 0.9984], ["Ga", 0.9953, 0.0032, 0.9986], ["Ga", 0.1665, 0.3333, 0.0078], ["Ga", 0.3354, 0.6675, 0.9962], ["Ga", 0.3365, 0.1714, 0.9995], ["Ga", 0.5025, 0.4991, 0.9995], ["Ga", 0.6657, 0.8351, 0.0011], ["Ga", 0.4987, 0.0001, 0.9988], ["Ga", 0.6681, 0.3352, 0.9996], ["Ga", 0.8351, 0.6677, 0.0078], ["Ga", 0.8316, 0.167, 0.9993], ["N", 0.1687, 0.6708, 0.0112], ["N", 0.3342, 0.0028, 0.0122], ["N", 0.1658, 0.1654, 0.0135], ["N", 0.3349, 0.5015, 0.0128], ["N", 0.497, 0.8322, 0.0126], ["N", 0.5027, 0.3341, 0.0132], ["N", 0.6677, 0.6686, 0.0137], ["N", 0.8337, 0.004, 0.0133], ["N", 0.6664, 0.1672, 0.0126], ["N", 0.8384, 0.5017, 0.0131], ["N", 0.0008, 0.8383, 0.0128], ["N", 0.9983, 0.3338, 0.0127], ["Ga", 0.1676, 0.6677, 0.0503], ["Ga", 0.3343, 0.0004, 0.051], ["Ga", 0.1669, 0.1646, 0.0523], ["Ga", 0.3357, 0.5031, 0.0519], ["Ga", 0.4985, 0.8333, 0.0511], ["Ga", 0.5003, 0.333, 0.0515], ["Ga", 0.6651, 0.6671, 0.0526], ["Ga", 0.8338, 0.0011, 0.0516], ["Ga", 0.6657, 0.1658, 0.0512], ["Ga", 0.834, 0.4979, 0.0522], ["Ga", 0.0027, 0.8363, 0.0521], ["Ga", 0.9973, 0.3331, 0.0521], ["N", 0.0, 0.5, 0.0645], ["N", 0.1667, 0.8333, 0.0645], ["N", 0.0, 0.0, 0.0645], ["N", 0.1667, 0.3333, 0.0645], ["N", 0.3333, 0.6667, 0.0645], ["N", 0.3333, 0.1667, 0.0645], ["N", 0.5, 0.5, 0.0645], ["N", 0.6667, 0.8333, 0.0645], ["N", 0.5, 0.0, 0.0645], ["N", 0.6667, 0.3333, 0.0645], ["N", 0.8333, 0.6667, 0.0645], ["N", 0.8333, 0.1667, 0.0645], ["Ga", 0.0, 0.5, 0.1035], ["Ga", 0.1667, 0.8333, 0.1035], ["Ga", 0.0, 0.0, 0.1035], ["Ga", 0.1667, 0.3333, 0.1035], ["Ga", 0.3333, 0.6667, 0.1035], ["Ga", 0.3333, 0.1667, 0.1035], ["Ga", 0.5, 0.5, 0.1035], ["Ga", 0.6667, 0.8333, 0.1035], ["Ga", 0.5, 0.0, 0.1035], ["Ga", 0.6667, 0.3333, 0.1035], ["Ga", 0.8333, 0.6667, 0.1035], ["Ga", 0.8333, 0.1667, 0.1035], ["N", 0.1667, 0.6667, 0.1163], ["N", 0.3333, 1.0, 0.1163], ["N", 0.1667, 0.1667, 0.1163], ["N", 0.3333, 0.5, 0.1163], ["N", 0.5, 0.8333, 0.1163], ["N", 0.5, 0.3333, 0.1163], ["N", 0.6667, 0.6667, 0.1163], ["N", 0.8333, 1.0, 0.1163], ["N", 0.6667, 0.1667, 0.1163], ["N", 0.8333, 0.5, 0.1163], ["N", 0.0, 0.8333, 0.1163], ["N", 1.0, 0.3333, 0.1163], ["Ga", 0.1667, 0.6667, 0.1553], ["Ga", 0.3333, 1.0, 0.1553], ["Ga", 0.1667, 0.1667, 0.1553], ["Ga", 0.3333, 0.5, 0.1553], ["Ga", 0.5, 0.8333, 0.1553], ["Ga", 0.5, 0.3333, 0.1553], ["Ga", 0.6667, 0.6667, 0.1553], ["Ga", 0.8333, 1.0, 0.1553], ["Ga", 0.6667, 0.1667, 0.1553], ["Ga", 0.8333, 0.5, 0.1553], ["Ga", 0.0, 0.8333, 0.1553], ["Ga", 1.0, 0.3333, 0.1553], ["N", 0.0, 0.5, 0.1681], ["N", 0.1667, 0.8333, 0.1681], ["N", 0.0, 0.0, 0.1681], ["N", 0.1667, 0.3333, 0.1681], ["N", 0.3333, 0.6667, 0.1681], ["N", 0.3333, 0.1667, 0.1681], ["N", 0.5, 0.5, 0.1681], ["N", 0.6667, 0.8333, 0.1681], ["N", 0.5, 0.0, 0.1681], ["N", 0.6667, 0.3333, 0.1681], ["N", 0.8333, 0.6667, 0.1681], ["N", 0.8333, 0.1667, 0.1681], ["Ga", 0.0, 0.5, 0.2071], ["Ga", 0.1667, 0.8333, 0.2071], ["Ga", 0.0, 0.0, 0.2071], ["Ga", 0.1667, 0.3333, 0.2071], ["Ga", 0.3333, 0.6667, 0.2071], ["Ga", 0.3333, 0.1667, 0.2071], ["Ga", 0.5, 0.5, 0.2071], ["Ga", 0.6667, 0.8333, 0.2071], ["Ga", 0.5, 0.0, 0.2071], ["Ga", 0.6667, 0.3333, 0.2071], ["Ga", 0.8333, 0.6667, 0.2071], ["Ga", 0.8333, 0.1667, 0.2071], ["N", 0.1667, 0.6667, 0.2199], ["N", 0.3333, 1.0, 0.2199], ["N", 0.1667, 0.1667, 0.2199], ["N", 0.3333, 0.5, 0.2199], ["N", 0.5, 0.8333, 0.2199], ["N", 0.5, 0.3333, 0.2199], ["N", 0.6667, 0.6667, 0.2199], ["N", 0.8333, 1.0, 0.2199], ["N", 0.6667, 0.1667, 0.2199], ["N", 0.8333, 0.5, 0.2199], ["N", 0.0, 0.8333, 0.2199], ["N", 1.0, 0.3333, 0.2199], ["H", 0.3333, 1.0, 0.2402], ["H", 0.1667, 0.1667, 0.2402], ["H", 0.3333, 0.5, 0.2402], ["H", 0.5, 0.8333, 0.2402], ["H", 0.6667, 0.6667, 0.2402], ["H", 0.6667, 0.1667, 0.2402], ["H", 0.8333, 0.5, 0.2402], ["H", 0.0, 0.8333, 0.2402], ["H", 1.0, 0.3333, 0.2402], ["O", 0.1435, 0.8271, 0.5966], ["Ga", 0.0979, 0.0619, 0.7303], ["O", 0.0903, 0.9848, 0.6972], ["O", 0.3576, 0.6867, 0.5986], ["O", 0.4526, 0.1096, 0.8272], ["O", 0.1097, 0.3451, 0.8909], ["Ga", 0.9797, 0.6687, 0.609], ["Ba", 0.4789, 0.5574, 0.8661], ["O", 0.1083, 0.2344, 0.7278], ["Ba", 0.9295, 0.9889, 0.6194], ["O", 0.8619, 0.2952, 0.7132], ["O", 0.1566, 0.8614, 0.9625], ["Ba", 0.2903, 0.7964, 0.9291], ["O", 0.7221, 0.024, 0.6914], ["O", 0.0044, 0.4789, 0.962], ["O", 0.6419, 0.2717, 0.7737], ["O", 0.6798, 0.0556, 0.8613], ["Ba", 0.296, 0.4197, 0.9371], ["O", 0.1756, 0.7744, 0.8567], ["Ga", 0.2403, 0.4052, 0.7413], ["Ga", 0.3183, 0.734, 0.8533], ["O", 0.4226, 0.461, 0.6633], ["Ga", 0.6609, 0.9902, 0.9506], ["Ba", 0.9549, 0.1, 0.9108], ["O", 0.6774, 0.5106, 0.6863], ["Ba", 0.2426, 0.4151, 0.6247], ["Ga", 0.8408, 0.3442, 0.9475], ["O", 0.4723, 0.0509, 0.7263], ["Ga", 0.8323, 0.0764, 0.8395], ["O", 0.8263, 0.9427, 0.814], ["O", 0.987, 0.2578, 0.836], ["Ba", 0.9338, 0.4322, 0.8703], ["O", 0.5243, 0.8825, 0.6439], ["O", 0.5055, 0.9956, 0.962], ["O", 0.8759, 0.5237, 0.7393], ["O", 0.149, 0.5134, 0.74], ["O", 0.6714, 0.328, 0.5982], ["O", 0.2068, 0.5587, 0.6709], ["O", 0.8458, 0.1826, 0.5976], ["O", 0.3354, 0.0367, 0.6549], ["Ga", 0.1001, 0.793, 0.8249], ["Ga", 0.3641, 0.5634, 0.6829], ["Ba", 0.9793, 0.2066, 0.6824], ["O", 0.696, 0.3549, 0.9641], ["Ga", 0.9274, 0.893, 0.8363], ["O", 0.8177, 0.1662, 0.9617], ["Ga", 0.7779, 0.2855, 0.7967], ["O", 0.8051, 0.3373, 0.9126], ["Ba", 0.3739, 0.9664, 0.7818], ["O", 0.5387, 0.3664, 0.734], ["O", 0.9726, 0.6761, 0.6443], ["O", 0.5127, 0.7366, 0.6921], ["O", 0.1574, 0.7492, 0.7953], ["O", 0.6713, 0.846, 0.5958], ["Ba", 0.9226, 0.5166, 0.6836], ["Ba", 0.2535, 0.7849, 0.6425], ["O", 0.9233, 0.9623, 0.7454], ["O", 0.4825, 0.9916, 0.5953], ["Ga", 0.1637, 0.0236, 0.9493], ["Ba", 0.7177, 0.0665, 0.7434], ["O", 0.3783, 0.2229, 0.6956], ["Ba", 0.8157, 0.7775, 0.7074], ["O", 0.5064, 0.4749, 0.909], ["Ga", 0.7011, 0.4387, 0.7544], ["O", 0.2532, 0.0978, 0.7517], ["O", 0.8383, 0.4385, 0.8188], ["O", 0.3281, 0.6446, 0.9609], ["O", 0.0059, 0.0208, 0.9627], ["Ba", 0.5942, 0.7375, 0.7935], ["O", 0.3797, 0.4856, 0.7156], ["Ga", 0.7676, 0.5588, 0.8136], ["O", 0.4287, 0.7667, 0.8834], ["Ga", 0.6392, 0.873, 0.6695], ["O", 0.5174, 0.5048, 0.9645], ["O", 0.1287, 0.2036, 0.5891], ["O", 0.2888, 0.3044, 0.8455], ["Ga", 0.4114, 0.1748, 0.7301], ["O", 0.6085, 0.533, 0.8294], ["O", 0.8307, 0.3134, 0.649], ["Ba", 0.6907, 0.6686, 0.9352], ["O", 0.9049, 0.7138, 0.8328], ["O", 0.5001, 0.8372, 0.762], ["O", 0.9054, 0.9871, 0.8642], ["O", 0.4518, 0.8369, 0.8271], ["O", 0.8398, 0.691, 0.5946], ["Ga", 0.5621, 0.9564, 0.89], ["O", 0.6766, 0.9521, 0.916], ["Ba", 0.3492, 0.7712, 0.7246], ["Ga", 0.2305, 0.0983, 0.673], ["Ga", 0.5573, 0.0308, 0.8331], ["O", 0.4519, 0.0285, 0.8981], ["O", 0.1563, 0.1629, 0.6478], ["Ga", 0.8236, 0.3214, 0.6133], ["O", 0.3195, 0.1808, 0.9636], ["Ba", 0.4373, 0.3206, 0.8023], ["O", 0.1109, 0.9696, 0.8239], ["O", 0.6804, 0.8494, 0.9654], ["Ga", 0.1558, 0.343, 0.8559], ["O", 0.919, 0.3045, 0.7731], ["O", 0.978, 0.5007, 0.5974], ["Ba", 0.3855, 0.1684, 0.6126], ["O", 0.2297, 0.5409, 0.8464], ["O", 0.7164, 0.1103, 0.8109], ["O", 0.278, 0.3983, 0.7765], ["O", 0.1709, 0.0554, 0.9142], ["O", 0.4617, 0.4447, 0.5983], ["Ba", 0.5209, 0.2505, 0.9259], ["Ga", 0.495, 0.4207, 0.698], ["Ba", 0.2753, 0.0717, 0.8671], ["O", 0.7768, 0.8402, 0.6579], ["Ba", 0.5985, 0.161, 0.6786], ["O", 0.7064, 0.5658, 0.7791], ["Ga", 0.9546, 0.4089, 0.7412], ["Ba", 0.6628, 0.5877, 0.636], ["Ga", 0.5223, 0.8578, 0.6082], ["Ba", 0.1395, 0.5165, 0.7971], ["Ba", 0.0494, 0.1355, 0.787]]}, "definitions": "The barrier for holes is the channel's valence edge less the insulator's, and that for electrons is the insulator's conduction edge less the channel's. By our own rule, the glass's valence edge passes over one filled level for every 20 anions, which in oxides usually puts it 0.2 to 0.7 eV under the highest, and with nitrogen can put it further. Its conduction edge passes over up to as many empty levels that are spread over fewer than ten atoms.", "run_times": ["r²SCAN and HSE06 on the channel's crystal (4 atoms): 11 s on 16 vCPUs (Intel Xeon).", "melt, quench and vibrations of the glass with PET-MAD, 6 runs (108 atoms): 1,733 to 1,853 s each on 4 vCPUs (AMD EPYC).", "r²SCAN relaxation of the glass in the DFT code, 6 runs (108 atoms): 305 to 753 s each on 16 vCPUs (AMD EPYC, Intel Xeon).", "levels of the glass in the DFT code, once with HSE06 and twice with dielectric-dependent PBE0, 6 runs (108 atoms): 420 to 962 s each on 16 vCPUs (AMD EPYC, Intel Xeon).", "melt and quench of the insulator on the channel with PET-MAD, 10 runs (285 atoms): 1,143 to 1,319 s each on 16 vCPUs (AMD EPYC).", "r²SCAN relaxation of the stack in the DFT code, 10 runs (375 atoms): 440 to 1,675 s each on 16 vCPUs (Intel Xeon)."]}